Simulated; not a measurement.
{"formula": "C2H8AgN2O4Re", "space_group": "P-1", "property": "refractive index and optical absorption", "method": {"name": "r²SCAN+rVV10 by independent particles, moved to HSE06's gap, without excitons, local fields, phonons or spin–orbit coupling", "program": "dft", "known_error": "In our tests on 54 crystals with direct gaps over 1.2 eV, it missed the refractive index measured below the gap by 3% on average, while Abbe numbers were about a quarter too high, and absorption near the edge was often only half the measured."}, "notes": ["Local fields would lower the index and the absorption most for light polarised perpendicular to its layers. In our tests on four layered semiconductors, that index less the one within the layers was 0.2 to 0.6 too high, so a large birefringence may be half the real one, and a small one many times too small or of the wrong sign. If p, d or f levels of Re form a band edge, spin–orbit coupling mixes them, which can brighten a weak or forbidden transition, though not one that parity forbids, and can shrink the spread between polarisations.", "The onsets share the error of HSE06's gap. In our tests on 25 oxides of early transition metals to which it gave 2 to 4 eV, HSE06 missed the measured gap, mostly an edge of absorption, by 0.4 eV on average, and was usually too wide.", "The remaining notes are on the crystal's structure and ground state.", "r²SCAN+rVV10 puts Cu's and Ag's filled d levels too high, so such a compound's gap is typically 0.6 to 1.1 eV too narrow, and can close."], "values": {"refractive_index_at_long_wavelengths": 1.83, "electronic_permittivity": 3.36, "refractive_index_at_589_nm": 1.87, "refractive_index_at_589_nm_by_polarisation": {"at 8° from a": 1.86, "at 15° from b": 1.87, "at 33° from c": 1.88}, "birefringence_at_long_wavelengths": 0.019, "birefringence_at_589_nm": 0.023, "abbe_number": 30, "onset_of_direct_absorption_at_1_per_μm_eV": 4.01, "onset_above_band_gap_eV": 0.13, "onset_of_direct_absorption_at_10_per_μm_eV": 5.4, "direct_absorption_at_589_nm_per_μm": 0, "efficiency_of_an_ideal_solar_cell_0.5_μm_thick_by_direct_absorption_percent": 0.0}, "structure": {"cell": {"a": 7.34, "b": 8.043, "c": 8.049, "alpha": 117.93, "beta": 115.11, "gamma": 92.67}, "sites": [["Ag", "2i", 0.1507, 0.1018, 0.246], ["Re", "2i", 0.2422, 0.6552, 0.9974], ["C", "2i", 0.0958, 0.9758, 0.5595], ["C", "2i", 0.4747, 0.5584, 0.5889], ["O", "2i", 0.0245, 0.3664, 0.1161], ["O", "2i", 0.2695, 0.4227, 0.8795], ["O", "2i", 0.3565, 0.7664, 0.2757], ["O", "2i", 0.3636, 0.8024, 0.9464], ["N", "2i", 0.1235, 0.0242, 0.7714], ["N", "2i", 0.4618, 0.2297, 0.3292], ["H", "2i", 0.0741, 0.818, 0.4612], ["H", "2i", 0.1711, 0.1744, 0.8718], ["H", "2i", 0.2372, 0.0592, 0.5838], ["H", "2i", 0.2412, 0.9756, 0.8411], ["H", "2i", 0.3045, 0.5038, 0.5236], ["H", "2i", 0.441, 0.4608, 0.2756], ["H", "2i", 0.4475, 0.7908, 0.5485], ["H", "2i", 0.4912, 0.1542, 0.2057]], "relaxed_in": "r²SCAN+rVV10", "starting_structure": "a measured one from the Crystallography Open Database"}, "ground_state": {"method": "r²SCAN+rVV10", "program": "dft", "energy_above_hull_meV_per_atom": 121, "magnetic_order": "none"}, "notes_on_the_results": {"notes": ["Every transition is moved up by 1.02 eV, which makes the least direct gap 3.88 eV, as in HSE06. That is also its band gap.", "The transition across r²SCAN+rVV10's least direct gap, at Γ, is forbidden or nearly so: its Kane energy 2|p|²/m is under 0.01 eV. The first transition at that point whose mean Kane energy is 1 eV or more lies 2.02 eV higher.", "Some polarisation reaches 1 per μm at 3.97 eV, and at 4.20 eV all of them do, a spread of 0.23 eV. The first polarisation lies at 43° from b and the last at 46° from a, 82° apart.", "Up to 11 eV, the mean ε₂, smoothed by 0.1 eV, has 6 peaks, of which the lowest in energy and the most prominent are 0.40 at 4.3 eV, 5.4 at 6.3 eV, 3.2 at 8.3 eV and 3.8 at 10.1 eV."]}, "run_times": {"this_property": ["HSE06 single point with band energies (36 atoms, 3×3×3 k-mesh, bands at 7 k-points): 38 s on 16 vCPUs (AMD EPYC).", "r²SCAN+rVV10 single point with independent-particle optics, 2 runs (36 atoms, 48 k-points): 25 s (1 k-point for the optics, 61 empty bands) and 3.5 min (98 empty bands, k·p interpolation between the k-points) on 16 vCPUs (AMD EPYC).", "Together these used 73 vCPU-minutes."]}}